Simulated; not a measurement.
{"formula": "La4Ti9Si4O30", "space_group": "C2/m", "property": "relaxed structure and formation energy", "method": {"name": "r²SCAN+U (U = 1.4 eV on Ti)", "program": "dft", "known_error": "On oxides and halides with a U in our tests, it missed measured formation enthalpies by 0.03 eV per atom and volumes by 1% on average. Its competing phases and elements may have used any of our builds. Put on one zero, their energies agreed within 0.13 meV per atom in nine of ten, but about one magnetic run in fifty ended in another state."}, "notes": ["A learned potential took the relaxation's first steps, and DFT finished it. No distortion of lower symmetry was looked for, except any that an order of spins or orbitals brings, so the crystal may be unstable against one.", "The hull is built from a list of measured and predicted phases of these elements, in the same method. Most of those were relaxed by a learned potential and then loosely by DFT, which in a few left the potential's cell as it was.", "The energies of the metals with a U, and of O₂, F₂ and Cl₂, each have a shift that is fitted to measured formation enthalpies.", "The states at the Fermi level are averaged over about 0.1 eV.", "A label such as La1 counts that element's sites, in the structure's order.", "The formation energy is relative to double hcp La, Ti's fitted energy, diamond Si and O₂'s fitted energy.", "r²SCAN+U can choose the wrong magnetic order, or give one to a crystal that really has none.", "A U can give moments to a compound with one d electron that really has none, as it does the metal SrVO₃, and VO₂, whose ions really pair."], "caution": "Some of these results are doubtful; see the notes after them.", "values": {"formation_energy_eV_per_atom": -3.425, "energy_above_hull_meV_per_atom": 0, "band_gap_eV": 0.0, "states_at_fermi_level_per_eV_per_atom": 0.04, "unenhanced_sommerfeld_coefficient_mJ_per_K2_per_mol_of_atoms": 0.09, "density_g_per_cm3": 4.72, "volume_Å3_per_atom": 11.81, "magnetic_order": "ferromagnetic", "kind_of_order_is_decided_in_this_method": false, "net_moment_μB_per_formula_unit": 4.0, "dimensions_of_bonding": 3, "is_polar": false, "nearest_neighbours_Å": {"Si–O": 1.59, "Ti–O": 1.84, "La–O": 2.48}, "neighbours": {"La1": "8 O at 2.49 to 2.64 Å [2 more O at 3.18 Å]", "La2": "10 O (8 at 2.48 to 2.71 and 2 at 3.06 Å)", "Ti1": "6 O (2 at 1.96 and 4 at 2.15 Å) [TiO₆ octahedron, angles 81 to 99°]", "Ti2 and Ti3": "6 O (5 at 1.84 to 2.02 and 1 at 2.27 Å) [TiO₆ octahedron, uneven bonds, angles 79 to 97°]", "Ti4": "6 O at 1.93 to 2.13 Å [TiO₆ octahedron, uneven bonds, angles 82 to 102°]", "Si1 and Si2": "4 O at 1.59 to 1.64 Å [SiO₄ tetrahedron, angles 103 to 115°]", "O1 and O4": "3 Ti (2 at 1.95 to 1.97 and 1 at 2.27 Å, the nearest two 87° apart) and 1 La at 2.55 to 2.63 Å", "O2": "1 Si at 1.61 Å, 1 Ti at 1.96 Å (Si–O–Ti 148°) and 2 La at 3.06 Å", "O3, O7 and O10": "3 Ti at 1.84 to 2.03 Å", "O5": "1 Si at 1.59 Å and 2 La at 2.51 Å", "O6": "2 Si at 1.62 and 1.63 Å (179° apart)", "O8": "2 Ti at 2.00 and 2.02 Å (93° apart) and 2 La at 2.48 and 2.49 Å", "O9 and O11": "1 Si at 1.62 to 1.64 Å, 1 Ti at 2.13 to 2.15 Å (Si–O–Ti 126 to 137°) and 2 La at 2.55 to 2.71 Å"}, "shortest_distances_of_other_pairs_Å": {"Ti–Ti": 2.7, "Si–Si": 3.24, "La–Ti": 3.25, "La–Si": 3.29, "Ti–Si": 3.36, "La–La": 3.84}, "lowest_mixture_of_other_formulas": [{"formula": "La4Ti5Si4O22", "space_group": "P-1", "share_of_atoms": 0.745, "formation_energy_eV_per_atom": -3.458, "structure_is_from": "the Materials Project"}, {"formula": "TiO2", "space_group": "I4_1/amd", "share_of_atoms": 0.255, "formation_energy_eV_per_atom": -3.301, "structure_is_from": "the Materials Project"}], "energy_above_that_mixture_meV_per_atom": -7}, "structure": {"cell": {"a": 13.599, "b": 5.757, "c": 15.194, "beta": 111.03}, "sites": [["La", "4i", 0.1081, 0, 0.815], ["La", "4i", 0.3888, 0, 0.8102], ["Ti", "2a", 0, 0, 0], ["Ti", "4i", 0.0953, 0, 0.3811], ["Ti", "4i", 0.4383, 0, 0.616], ["Ti", "8j", 0.1682, 0.2347, 0.6101], ["Si", "4i", 0.2407, 0, 0.1789], ["Si", "4i", 0.3689, 0, 0.0354], ["O", "4i", 0.0768, 0, 0.6339], ["O", "4i", 0.1158, 0, 0.1221], ["O", "4i", 0.2303, 0, 0.3804], ["O", "4i", 0.2798, 0, 0.6341], ["O", "4i", 0.2966, 0, 0.9265], ["O", "4i", 0.3039, 0, 0.1068], ["O", "4i", 0.4271, 0, 0.3851], ["O", "8j", 0.0382, 0.2511, 0.285], ["O", "8j", 0.0562, 0.2689, 0.9323], ["O", "8j", 0.1159, 0.2462, 0.4745], ["O", "8j", 0.2267, 0.2622, 0.76]], "relaxed_in": "r²SCAN+U (U = 1.4 eV on Ti)", "before_relaxation": {"source": "a calculated one from the Materials Project", "space_group": "C2/m", "cell": {"a": 13.742, "b": 5.781, "c": 15.296, "beta": 111.08}, "sites": [["La", "4i", 0.1081, 0, 0.8136], ["La", "4i", 0.3874, 0, 0.8085], ["Ti", "2a", 0, 0, 0], ["Ti", "4i", 0.0958, 0, 0.3807], ["Ti", "4i", 0.4397, 0, 0.617], ["Ti", "8j", 0.1682, 0.2351, 0.6096], ["Si", "4i", 0.2416, 0, 0.1776], ["Si", "4i", 0.3703, 0, 0.0345], ["O", "4i", 0.0783, 0, 0.6344], ["O", "4i", 0.1171, 0, 0.1177], ["O", "4i", 0.2298, 0, 0.3801], ["O", "4i", 0.2788, 0, 0.6343], ["O", "4i", 0.2965, 0, 0.9258], ["O", "4i", 0.3077, 0, 0.1078], ["O", "4i", 0.4266, 0, 0.3837], ["O", "8j", 0.0379, 0.2508, 0.2838], ["O", "8j", 0.055, 0.2664, 0.9332], ["O", "8j", 0.1157, 0.2472, 0.475], ["O", "8j", 0.2276, 0.2615, 0.7609]]}}, "notes_on_the_results": {"notes": ["Another state ties with parallel spins, which are shown by convention.", "Through its 8 O, La1 shares faces with 1 La and 1 Ti, edges with 2 La and 3 Ti, and corners with 2 Ti and 5 Si. Through its 10 O, La2 shares faces with 1 La and 1 Ti, edges with 2 La, 4 Ti and 3 Si, and corners with 2 La, 2 Ti and 1 Si. Through its 6 O, Ti1 shares edges with 6 La, and corners with 6 Si. Through their 6 O, Ti2 and Ti3 each share a face with 1 La, edges with 2 Ti, and corners with 2 La and 6 Ti (Ti–O–Ti 131 to 133°). Through its 6 O, Ti4 shares edges with 2 La and 2 Ti, and corners with 6 Ti (Ti–O–Ti 131 to 133°) and 1 Si. Through its 4 O, Si1 shares edges with 2 La, and corners with 2 La, 3 Ti and 1 Si (Si–O–Si 179°). Through its 4 O, Si2 shares an edge with 1 La, and corners with 4 La, 2 Ti and 1 Si (Si–O–Si 179°).", "The TiO₂ in the mixture lies 8 meV per atom below its usual form, which is in space group P4_2/mnm (COD 9001681).", "The magnetic order is undecided, since the lowest states are too close to rank with confidence.", "Occupations of the d shells' natural orbitals, out of 1 for each spin, with U = 1.4 eV on Ti: Ti1, majority 0.98, 0.24, 0.17, 0.11, 0.10 and minority 0.21, 0.17, 0.09, 0.08, 0.06; Ti2, majority 0.34, 0.28 × 2, 0.17, 0.16 and minority 0.27, 0.26, 0.16, 0.15, 0.12; Ti3, majority 0.37, 0.28, 0.27, 0.17, 0.16 and minority 0.27, 0.26, 0.16, 0.15, 0.12; Ti4, majority 0.57, 0.26 × 2, 0.14 × 2 and minority 0.26, 0.24, 0.13 × 2, 0.11.", "The electrons with a U may settle in several states, and this is the lowest that a search found in this cell.", "Its Fermi level lies about 1.3 eV above a gap of about 1.8 eV, with 4 electrons between them for every 47 atoms.", "The crystal comes out as a metal with its U, which suits insulators: a U favours moments, and an order of charges or orbitals that would open a gap can be missed."]}, "run_times": {"relaxation_and_ground_state": ["The learned potential PET-MAD, first guess at the structure, which DFT may not use (47 atoms): 20 s on 4 vCPUs (AMD EPYC).", "r²SCAN+U single point, 37 runs: from 11 s (47 atoms, 15 k-points, spin-polarised, light settings) to 5.1 min (47 atoms, 48 k-points, spin-polarised, light settings) on 16 vCPUs (AMD EPYC), summing to 38 min.", "r²SCAN+U search for the lowest filling of the orbitals, 2 runs (47 atoms, 9 k-points, spin-polarised, light settings): 14 s to 3.1 min each on 16 vCPUs (AMD EPYC).", "r²SCAN+U relaxation, 2 runs (47 atoms, 100 k-points, spin-polarised): 2.3 min (3 steps) and 2.8 min (9 steps) on 16 vCPUs (AMD EPYC).", "r²SCAN+U single point, 45 runs (spin-polarised, light settings): from 57 s to 7.3 min (both of those: 47 atoms, 48 k-points) on 16 vCPUs (AMD EPYC), summing to 1.8 h.", "r²SCAN+U single point with band energies, 2 runs (47 atoms, 180 k-points, spin-polarised): 65 s (bands at 5 k-points) and 2.7 min (bands at 112 k-points) on 16 vCPUs (AMD EPYC).", "Together these used 42 vCPU-hours."]}}